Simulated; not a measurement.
{"formula": "Cd2P3Cl", "space_group": "C2/c", "property": "Seebeck coefficient against doping and temperature", "of": {"carriers": "holes"}, "method": {"name": "Boltzmann equation at a constant relaxation time, on HSE06's bands with spin–orbit coupling, as our own script fitted them to its levels and r²SCAN's", "program": "The DFT code and BoltzTraP2 26.3.1", "known_error": "In our only tests with gaps over 1 eV in r²SCAN, on three oxides and TiCoSb, whose gaps reach 2.2 eV, it fell short of all 14 measured coefficients, typically by a third."}, "notes": ["BoltzTraP2 interpolated the bands from 377 k-points that symmetry leaves distinct, and misses further points near the edges by about 1 meV.", "Each mass is that of one parabolic band with as many holes and the same conductivity or Seebeck coefficient.", "The values without an axis are for grains of all orientations side by side. In so low a symmetry the axes are the conductivity's principal ones, which are found anew at each doping and temperature.", "While one sign of carrier conducts, the coefficient depends on how the relaxation time changes with energy, and not on its length. The second set of values has scattering in proportion to the density of states, which in doped crystals missed measurements by more, nearly always falling short, and sometimes had the wrong sign.", "The highest power factor is sought among the dopings of 10¹⁷ to 10²¹ per cm³ that give the coefficient the carriers' own sign, and leave the Fermi level within 0.5 eV of the gap.", "Doping only moves the Fermi level in the static crystal's bands, which is crude at 10²¹ per cm³. Phonon drag and polarons are left out, and whether the crystal can be so doped or so heated isn't calculated.", "The remaining notes are on the crystal's structure and ground state.", "The gap in r²SCAN is typically 20 to 30% too narrow, by our tests."], "caution": "Some of these results are doubtful; see the notes after them.", "values": {"net_doping_per_cm3": [1e+18, 1e+19, 1e+20, 1e+21], "seebeck_coefficient_microvolt_per_K": {"300 K": [475, 281, 115, 46], "600 K": [583, 387, 204, 81], "900 K": [653, 455, 265, 109]}, "seebeck_coefficient_with_scattering_by_density_of_states_microvolt_per_K": {"300 K": [412, 220, 61, 14], "600 K": [505, 308, 124, 18], "900 K": [566, 369, 178, 37]}, "seebeck_coefficient_by_axis_microvolt_per_K": {"best conducting": {"300 K": [477, 283, 118, 51], "600 K": [589, 393, 211, 89], "900 K": [661, 463, 273, 115]}, "second": {"300 K": [474, 280, 115, 41], "600 K": [581, 385, 202, 71], "900 K": [646, 449, 258, 95]}, "third": {"300 K": [471, 277, 110, 38], "600 K": [573, 376, 192, 74], "900 K": [642, 444, 254, 107]}}, "conductivity_over_relaxation_time_1e18_per_ohm_m_s": {"300 K": [0.049, 0.48, 4.3, 26], "600 K": [0.04, 0.39, 3.6, 24], "900 K": [0.032, 0.32, 3.0, 22]}, "conductivity_over_relaxation_time_by_axis_1e18_per_ohm_m_s": {"best conducting": {"300 K": [0.07, 0.7, 6.3, 42], "600 K": [0.059, 0.58, 5.5, 40], "900 K": [0.049, 0.48, 4.6, 36]}, "second": {"300 K": [0.04, 0.39, 3.5, 21], "600 K": [0.032, 0.32, 2.9, 19], "900 K": [0.025, 0.25, 2.4, 16]}, "third": {"300 K": [0.037, 0.36, 3.2, 15], "600 K": [0.028, 0.28, 2.5, 15], "900 K": [0.022, 0.21, 2.0, 13]}}, "undoped_seebeck_coefficient_microvolt_per_K": {"900 K": -390}, "undoped_seebeck_coefficient_with_scattering_by_density_of_states_microvolt_per_K": {"900 K": -737}, "undoped_seebeck_coefficient_by_axis_microvolt_per_K": {"best conducting": {"900 K": -214}, "second": {"900 K": -674}, "third": {"900 K": -281}}, "undoped_conductivity_over_relaxation_time_1e18_per_ohm_m_s": {"900 K": 4.6e-05}, "undoped_conductivity_over_relaxation_time_by_axis_1e18_per_ohm_m_s": {"best conducting": {"900 K": 5.8e-05}, "second": {"900 K": 4.8e-05}, "third": {"900 K": 3.3e-05}}, "undoped_carriers_of_each_sign_per_cm3": {"900 K": 480000000000000.0}, "fermi_level_below_the_valence_band_top_eV": {"300 K": [-0.08, -0.01, 0.08, 0.26], "600 K": [-0.22, -0.1, 0.04, 0.25], "900 K": [-0.4, -0.22, -0.03, 0.22]}, "conductivity_mass_in_electron_masses": {"300 K": [0.57, 0.58, 0.65, 1.1], "600 K": [0.71, 0.72, 0.77, 1.2], "900 K": [0.89, 0.89, 0.94, 1.3]}, "seebeck_mass_in_electron_masses": {"300 K": [0.87, 0.87, 0.92, 1.5], "600 K": [1.0, 1.0, 1.1, 1.4], "900 K": [1.1, 1.1, 1.2, 1.3]}, "highest_power_factor_over_relaxation_time_1e10_W_per_m_K2_s": {"300 K": 5.8, "600 K": 18, "900 K": 29}, "doping_at_that_power_factor_per_cm3": {"300 K": 7e+19, "600 K": 4e+20, "900 K": 5e+20}, "seebeck_coefficient_at_that_power_factor_microvolt_per_K": {"300 K": 138, "600 K": 117, "900 K": 153}, "gap_of_these_bands_eV": 1.9}, "structure": {"cell": {"a": 8.027, "b": 9.055, "c": 7.6, "beta": 100.58}, "sites": [["Cd", "8f", 0.2433, 0.1514, 0.2868], ["P", "4e", 0, 0.8038, 0.25], ["P", "8f", 0.1159, 0.0463, 0.9653], ["Cl", "4e", 0, 0.3636, 0.25]], "relaxed_in": "r²SCAN", "starting_structure": "a calculated one from the Materials Project"}, "ground_state": {"method": "r²SCAN", "program": "dft", "energy_above_hull_meV_per_atom": 2, "magnetic_order": "none"}, "notes_on_the_results": {"notes": ["The bands are r²SCAN's, corrected by a fit to HSE06's own levels at 38 k-points. Near the edges the fit misses a point that is left out of it by about 2 meV, on average.", "The bands have a gap of 1.90 eV, against a gap of 1.48 eV in r²SCAN with spin–orbit coupling.", "Within 0.3 eV of their top, the valence bands have maxima at a point near k = (0.77, 0, −0.25) (2 valleys). Here k is in the reciprocal axes of the conventional cell. Valleys with a barrier of under 15 meV between them count as one.", "The undoped values hang on the gap, and the coefficient above all on the assumption that electrons and holes have the same relaxation time. At 900 K they hold only for a perfect crystal, since a real one's defects can outnumber so few carriers. At 900 K the coefficient can be tens of μV/K off, since the sums count no state over 18 kT from the Fermi level. At 300 and 600 K the gap is too wide for the sums to give them."]}, "run_times": {"this_property": ["r²SCAN+SOC single point with band energies, 7 runs (12 atoms, 36 k-points): from 5 s (bands at 8 k-points) to 37 s (bands at 91 k-points) on 16 vCPUs, summing to 2.5 min.", "Gaussian-process model of a hybrid's correction to the bands, 3 runs: 1 to 2 s each on 4 vCPUs (AMD EPYC), summing to 4 s.", "HSE06+SOC single point with band energies, 2 runs (12 atoms, 18 k-points, light settings): 1.9 min (bands at 12 k-points) and 2.7 min (bands at 18 k-points) on 16 vCPUs (Intel Xeon).", "BoltzTraP2, band interpolation and Boltzmann transport (12 atoms, 6 bands, 377 irreducible k-points): 4 s on 4 vCPUs (AMD EPYC).", "BoltzTraP2, band interpolation and search for valleys (12 atoms, 6 bands, 377 irreducible k-points): 2 s on 4 vCPUs (AMD EPYC).", "Together these used 1.9 vCPU-hours."]}}